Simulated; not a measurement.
{"formula": "SrLa2Se4", "space_group": "I-42d", "property": "band gap", "method": {"name": "HSE06, without phonons or spin–orbit coupling, but for the values that name the coupling", "program": "dft", "known_error": "In our tests on 150 semiconductors to which it gave 1 to 4 eV, HSE06 missed the measured gap by 0.3 eV on average, and was up to about 1 eV too narrow in ionic ones."}, "notes": ["The change that spin–orbit coupling makes to the gap is from HSE06 made self-consistent with it.", "In our tests on 16 gaps under 4 eV, HSE06 with the coupling was 0.2 eV narrower than measured on average, and it can be 1 eV narrower in an ionic crystal."], "caution": "The crystal's structure or ground state is in some doubt; see the notes after the results.", "values": {"band_gap_eV": 2.64, "gap_type": "direct", "valence_top_at": "Γ", "conduction_bottom_at": "Γ", "least_direct_gap_eV": 2.64, "band_gap_with_spin_orbit_eV": 2.48, "least_direct_gap_with_spin_orbit_eV": 2.48}, "structure": {"cell": {"a": 9.128, "c": 9.099}, "sites": [["Sr", "4a", 0, 0, 0], ["La", "8d", 0.3712, 0.25, 0.125], ["Se", "16e", 0.0751, 0.1743, 0.3056]], "relaxed_in": "r²SCAN+rVV10", "starting_structure": "a calculated one from the Materials Project"}, "ground_state": {"method": "r²SCAN+rVV10", "program": "dft", "energy_above_hull_meV_per_atom": 0, "band_gap_eV": 2.25, "magnetic_order": "none"}, "notes_on_the_results": {"notes": ["The remaining notes are on the crystal's structure and ground state.", "Learned potentials relaxed some other structures of this formula and put them higher, and DFT didn't calculate them, so one may still be lower."]}, "run_times": {"this_property": ["HSE06 single point with band energies, 2 runs (14 atoms): 46 s (16 k-points, bands at 2 k-points) and 51 s (3×3×3 k-mesh, bands at 4 k-points) on 16 vCPUs.", "r²SCAN+SOC single point with band energies (14 atoms, 3×3×3 k-mesh, with a search for the band edges over many further k-points): 20 s on 16 vCPUs (Intel Xeon).", "HSE06+SOC single point (14 atoms, 16 k-points): 2.3 min on 16 vCPUs (AMD EPYC).", "r²SCAN single point, 2 runs (14 atoms): 17 s (3×3×3 k-mesh) and 30 s (5×5×5 k-mesh) on 4 vCPUs (AMD EPYC).", "r²SCAN single point with band energies, 2 runs (14 atoms, 3×3×3 k-mesh): 21 s (bands at 6 k-points) and 52 s (bands at 37 k-points) on 4 vCPUs (AMD EPYC).", "Together these used 76 vCPU-minutes."]}}